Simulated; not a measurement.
{"formula": "BeZnSn2As4", "space_group": "I-4", "property": "point defect", "of": {"defect": "Li on Zn's site"}, "method": {"name": "DD-RSH-CAM supercell at one k-point, with the atoms held where r²SCAN left them after a search in PBEsol, and corrected for its size", "program": "VASP 6.6.1, with our DFT code for the band gap and the permittivities, and pydefect 0.10.1 for the correction", "known_error": "Four deep acceptors' levels were 0.4 to 1.2 eV deeper than measured."}, "notes": ["Charges from +1 to −1 were calculated, in a supercell of 48 atoms whose images lie 10.7 Å apart. There, at one mean-value k-point, away from Γ, VASP relaxed eight defect structures with PBEsol, and then, with r²SCAN, the best at each charge that the defect held. A relaxation stops, often at its first step in the second functional, once it is predicted to gain under 4 meV more in the first or 8 meV in the second, and that gain is counted. One that runs out of steps may have up to 50 meV left. The size correction (after Kumagai and Oba) uses a static permittivity of 14.3 to 14.4 by axis.", "Only the nearest neighbours are listed, so longer bonds may be left out.", "A shallow level's depth isn't the hybrid's own, since the model takes its mass and permittivity from the study in r²SCAN.", "The remaining notes are on the crystal's structure and ground state.", "With spin–orbit coupling a gap in r²SCAN is usually too narrow, so it needn't be nearer the real one than the gap without."], "values": {"host_band_gap_eV": 1.22, "stable_charges": [0, -1], "transition_levels": [{"charges": "0/-1", "above_valence_band_eV": 0.03, "below_conduction_band_eV": 1.19, "kind": "shallow acceptor"}]}, "structure": {"cell": {"a": 5.73, "c": 11.554}, "sites": [["Be", "2a", 0, 0, 0], ["Zn", "2c", 0, 0.5, 0.25], ["Sn", "2b", 0, 0, 0.5], ["Sn", "2d", 0, 0.5, 0.75], ["As", "8g", 0.2119, 0.2362, 0.1197]], "relaxed_in": "r²SCAN", "starting_structure": "a calculated one from the Open Quantum Materials Database"}, "ground_state": {"method": "r²SCAN", "program": "our DFT code", "energy_above_hull_meV_per_atom": 5, "magnetic_order": "none"}, "notes_on_the_results": {"notes": ["VASP then ran DD-RSH-CAM on two of the defect's structures and on the perfect cell, with the atoms held. Those are the states that were stable in r²SCAN or might become so, and the hybrid hasn't tested any other charge. The valence-band top is the perfect cell's highest level, moved by r²SCAN's step from its k-point to the true top, and the gap of 1.2 eV is DD-RSH-CAM's by our DFT code. These values leave out spin–orbit coupling, which narrows the ground state's gap by 0.11 eV. DD-RSH-CAM's share of exact exchange falls from 100% at short range to 8% at long range, which is the inverse of the crystal's electronic permittivity, and is half way between at 0.4 Å.", "As the Fermi level rises through the gap, the defect's charge goes from 0 to −1. (0/−1) is shallow: no deeper state of its hole was found, and a hydrogen-like model with a calculated band mass of 0.39 free-electron masses binds it by roughly 0.026 eV. No positive state was found to be stable in the gap.", "Counting from the valence-band top, the study from r²SCAN's energies, in HSE06's gap of 1.2 eV, has (0/−1) shallow, about 0.026 eV from the valence-band top by a hydrogen-like model.", "At a charge of −1, it has 4 As at 2.46 Å, where Zn had 4 As at 2.45 Å.", "The remaining notes are on the crystal's structure and ground state.", "At its size, the gap in r²SCAN is typically 20 to 40% too narrow, by our tests, and can be under half the real one."]}, "run_times": {"this_property": ["Our DFT code, r²SCAN DFPT permittivity and Born charges with their ground state (8 atoms, 200 k-points, further k-points of its own for the field's response): 72 s on 16 vCPUs (AMD EPYC).", "Our DFT code, RPA@r²SCAN dielectric matrix at one q-point with its ground state (8 atoms, 4 k-points, 791 empty bands, 150 eV screening cutoff): 13 s on 16 vCPUs (AMD EPYC).", "Our DFT code, DD-RSH-CAM single point (8 atoms, 75 k-points): 41 s on 16 vCPUs (AMD EPYC).", "Our DFT code, DD-RSH-CAM's screened stand-in single point with band energies (8 atoms, 75 k-points, bands at 2 k-points): 77 s on 16 vCPUs (AMD EPYC).", "Our DFT code, r²SCAN single point (8 atoms, 4×4×4 k-mesh): 10 s on 4 vCPUs (Intel Xeon Platinum 8488C).", "Our DFT code, HSE06 single point with band energies (8 atoms, 75 k-points, bands at 2 k-points): 56 s on 16 vCPUs (AMD EPYC).", "Our DFT code, r²SCAN single point with band energies (8 atoms, 5×5×5 k-mesh, bands at 4 k-points): 11 s on 4 vCPUs (Intel Xeon Platinum 8488C).", "Our DFT code, r²SCAN DFPT Γ-point phonons, permittivity and Born charges with their ground state (8 atoms, 200 k-points, further k-points of its own for the field's response): 5.3 min on 4 vCPUs (Intel Xeon 6975P-C).", "pydefect, finite-size charge corrections, 8 runs: 2 to 3 s each on 4 vCPUs, summing to 19 s.", "Its runs, timed or not, include those on the perfect crystal, and the semilocal search for the defect's structures."]}}